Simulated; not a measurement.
{"formula": "SrPt2S4", "space_group": "P2_1/m", "property": "surface energy and band edges", "of": {"face": "(1 0 0)", "terminations": ["Sr, with 2 S at 0.42 Å beneath it as cut", "S, with S at 1.16 Å and 2 Pt at 1.31 Å beneath it as cut"]}, "method": {"name": "r²SCAN on a slab, with HSE06 for the band edges that are marked so", "program": "dft", "known_error": "In our tests on ten faces, ionisation energies were on average 0.4 eV off in HSE06 and 0.8 in r²SCAN, and up to 1.1 and 1.7 too low (MgO), and seven faces' affinities 0.3 and 0.4 eV off on average, and up to 0.9 and 1.2; the surface energy is untested."}, "notes": ["The band edges are the crystal's own, and leave out the face's states in the gap, which either side may hold.", "The slab's two sides differ, so its energy and stress are their means, and any pair of numbers is in the order of the terminations.", "The slab is bare and stoichiometric. A learned potential (PET-OMat) chose its cut and starting positions, from which r²SCAN relaxed it, with its middle held. A reconstruction may have been missed.", "The values leave out spin–orbit coupling.", "The remaining notes are on the crystal's structure and ground state.", "The gap in r²SCAN is typically 20 to 30% too narrow, by our tests."], "caution": "Some of these results are doubtful; see the notes after them.", "values": {"mean_surface_energy_J_per_m2": 0.83, "ionisation_energy_eV": [4.98, 6.0], "electron_affinity_eV": [3.65, 4.66], "ionisation_energy_hse06_eV": [5.51, 6.35], "electron_affinity_hse06_eV": [3.49, 4.33], "filled_surface_states_above_valence_top_eV": 0.38, "empty_surface_states_below_conduction_bottom_eV": 0.42, "mean_tensile_surface_stress_averaged_over_directions_N_per_m": 0.3, "outer_atoms_move_out_from_slab_middle_A": [{"Sr": -0.63}, {"S": 0.09}]}, "structure": {"cell": {"a": 6.748, "b": 6.879, "c": 6.829, "beta": 107.94}, "sites": [["Sr", "2e", 0.294, 0.25, 0.5018], ["Pt", "2a", 0, 0, 0], ["Pt", "2e", 0.5105, 0.25, 0.0013], ["S", "2e", 0.0232, 0.25, 0.7789], ["S", "2e", 0.7966, 0.25, 0.4902], ["S", "4f", 0.3602, 0.0075, 0.1449]], "relaxed_in": "r²SCAN", "starting_structure": "a guess, made by putting other elements into a known structure and scaling its cell", "slab": {"atoms": 42, "thickness_A": 19.3, "surface_cell": {"a": 6.88, "b": 6.83, "gamma": 90.0}}}, "ground_state": {"method": "r²SCAN", "program": "dft", "energy_above_hull_meV_per_atom": 80, "magnetic_order": "none"}, "notes_on_the_results": {"notes": ["The cut breaks 10.6 Sr–S (3.01 to 3.50 Å) and 4.3 Pt–S (2.33 Å) bonds per nm², besides 4.3 Pt–S (3.17 to 3.30 Å) contacts, for the two new faces together.", "Another cut of this face, which the learned potential puts about as low or lower, wasn't calculated to the end or failed a check."]}, "run_times": {"this_property": ["The learned potential PET-OMat, first guess at the structure, which DFT may not use (14 atoms): 9 s on 4 vCPUs (AMD EPYC).", "The learned potential PET-OMat, screening and relaxations of candidate slabs, 3 runs (at most 128 atoms): from 2.3 min (1 face) to 13 min (14 faces) on 16 vCPUs (AMD EPYC), summing to 19 min.", "r²SCAN relaxation in a fixed cell, 9 runs (cell with vacuum): from 23 s (28 atoms, 9 k-points, 6 steps) to 4.7 min (84 atoms, 18 k-points, 7 steps) on 16 vCPUs (Intel Xeon), summing to 16 min.", "r²SCAN single point, 6 runs: from 13 s (14 atoms, 36 k-points) to 51 s (28 atoms, 9 k-points, cell with vacuum) on 4 vCPUs (Intel Xeon), summing to 3.0 min.", "r²SCAN single point, 16 runs: from 11 s (14 atoms, 150 k-points) to 3.8 min (84 atoms, 45 k-points, cell with vacuum) on 16 vCPUs (Intel Xeon), summing to 22 min.", "r²SCAN single point with band energies, 4 runs (cell with vacuum): from 45 s (42 atoms, 9 k-points, bands at 16 k-points) to 6.0 min (84 atoms, 45 k-points, bands at 17 k-points) on 16 vCPUs (Intel Xeon), summing to 11 min.", "r²SCAN single point with band energies, 2 runs (14 atoms, bands at 1 k-point): 12 s (3×3×3 k-mesh) and 18 s (48 k-points) on 4 vCPUs (Intel Xeon).", "HSE06 single point with band energies (14 atoms, 48 k-points, bands at 1 k-point): 27 s on 16 vCPUs (Intel Xeon).", "HSE06 single point, 4 runs (cell with vacuum): from 45 s (28 atoms, 4 k-points) to 8.3 min (56 atoms, 6 k-points) on 16 vCPUs (Intel Xeon), summing to 18 min.", "Together these used 23 vCPU-hours.", "These runs were for 5 cuts of its faces together."]}}